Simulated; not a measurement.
{"formula": "Tl3OF", "space_group": "P2_1/m", "property": "electric field gradients and quadrupole couplings", "method": {"name": "r²SCAN+rVV10", "program": "dft", "known_error": "In our tests on 74 crystals, 83 quadrupole couplings of various elements lay typically 10% from the measured ones, and within 25% four times in five, though small ones can be far off."}, "notes": ["The gradients are for atoms at rest. Vzz is the tensor's principal value of largest size. A coupling is the size of eQVzz/h, for the isotope's tabulated quadrupole moment Q (Stone, IAEA, INDC(NDS)-0833, 2021). A site's number counts its element's sites in the structure's order.", "Spin–orbit coupling is left out, which can move the gradients at and beside Tl. In our tests it moved some heavy elements' by next to nothing, and Bi's in Bi₂Se₃ by over half.", "We haven't compared a gradient at Tl1, Tl2 and Tl3 with measurement, so the known error doesn't cover it."], "caution": "Some of these results are doubtful; see the notes after them.", "values": {"sites": {"Tl1": {"Vzz_1e21_V_per_m2": 11.8, "asymmetry": 0.49}, "Tl2": {"Vzz_1e21_V_per_m2": -16.7, "asymmetry": 0.92}, "Tl3": {"Vzz_1e21_V_per_m2": -52.8, "asymmetry": 0.38}, "O": {"Vzz_1e21_V_per_m2": -1.97, "asymmetry": 0.85, "Vzz_axis": "at 84° to its shortest bond (to Tl)", "isotope": "17O", "quadrupole_coupling_size_MHz": 1.22, "highest_NQR_line_MHz": 0.33}, "F": {"Vzz_1e21_V_per_m2": 2.08, "asymmetry": 0.24}}}, "structure": {"cell": {"a": 7.379, "b": 3.574, "c": 9.649, "beta": 107.4}, "sites": [["Tl", "2e", 0.0135, 0.25, 0.3109], ["Tl", "2e", 0.2824, 0.25, 0.9833], ["Tl", "2e", 0.5109, 0.25, 0.3398], ["O", "2e", 0.6222, 0.25, 0.1483], ["F", "2e", 0.8393, 0.25, 0.4943]], "relaxed_in": "r²SCAN+rVV10", "starting_structure": "a calculated one from the Alexandria database"}, "ground_state": {"method": "r²SCAN+rVV10", "program": "dft", "energy_above_hull_meV_per_atom": 103, "magnetic_order": "none"}, "notes_on_the_results": {"notes": ["By Löwdin's projections, O's p orbital along the axis of Vzz holds 1.67 electrons, and the two across it 1.62 each on average. These counts move charge from anions to cations, so they compare only between sites with like neighbours, and to about 0.03 electron. In our tests an imbalance of under 0.2 electron followed the gradient poorly.", "Where the asymmetry is near 1, Vzz's sign and axis say little.", "The remaining notes are on the crystal's structure and ground state.", "At its size, the gap in r²SCAN+rVV10 is typically 20 to 40% too narrow, by our tests, and can be under half the real one."]}, "run_times": {"this_property": ["r²SCAN+rVV10 single point with electric field gradients (10 atoms, 160 k-points): 10 s on 16 vCPUs (Intel Xeon).", "r²SCAN+rVV10 single point (10 atoms, 160 k-points): 8 s on 16 vCPUs (Intel Xeon).", "Together these used 4.8 vCPU-minutes."]}}